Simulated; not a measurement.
{"material": "amorphous Si₃₃Ge₃₂S₃₅", "family": "infrared chalcogenide glasses", "design": {"base": "Ge", "second": "Si", "second_percent": 33, "third": "S", "third_percent": 35, "fourth": null, "fourth_percent": 0}, "nominal_atomic_percent": {"Ge": 32.0, "S": 35.0, "Si": 33.0}, "method": "A learned potential (a NEP) cooled 6 melts of about 100 atoms (starting temperature 1200 K) at 0.7 K/ps, under 0.3 GPa, and another, PET-MAD, annealed them. r²SCAN+rVV10 then relaxed each glass's atoms and volume at 0 K. The melts were cooled under a load, which was chosen to bring six trial glasses near their measured densities. So fast a quench leaves more disorder than a real glass has, and the composition may really crystallise or unmix. VASP then calculated the cells in r²SCAN+rVV10 at one k-point, without spin. A cell counts as relaxed if no force is over 0.15 eV/Å. A learned potential proposes how the ions follow a strain or a field, and directions in which it slides are pinned. That can leave one cell's modulus a fifth too high. The moduli are Voigt's averages, an upper bound. Neighbours are counted within 0.4 Å of the sum of their covalent radii but not across four-membered rings, and their means are over the atoms. The mean bond length averages each kind of bond's median. The formation energy is from the elements' crystals and molecules, whose runs had their own cutoff and k-meshes, with no correction. The electrons' responses are plain r²SCAN's. The spectrum is of independent electrons on a finer mesh, with the empty bands raised by HSE06's shift. Tauc's line is fitted where α is 100,000 to 400,000 per cm. The index is at 1550 nm, from that spectrum alone. The index leaves out the defects' absorption, below the Tauc gap or under 0.25 eV in r²SCAN. A nearly gapless cell's index can be a fifth from the others'.", "check_against_measurements": {"summary": "Against measurements on chalcogenide films and glasses, this method's mean error, and its root-mean-square error in a change, were: density 3% low and 4% (32 cases, and 1 with no value); Young's modulus 14% low and 20% (32 cases); index 7% high and 11% (18 cases); dielectric constant κ 4% high and 24% (8 cases, and 2 with no value); Tauc gap 22% low and 29% (27 cases). Over amorphous materials of all sorts, they were 1% high and 2% for 50 bond lengths, and 1% high and 13% for 53 coordination numbers. Between like materials the Tauc gap did no better than predicting no change. There were too few cases to judge dielectric constant κ. No formation energy or thermal conductivity was compared.", "properties": {"density": {"bar": "met", "least_change_taken_as_resolved": "10%"}, "Young's modulus": {"bar": "missed, with an error in a change of 20%, against a bar of 13% and 44% for predicting no change", "least_change_taken_as_resolved": "22%"}, "refractive index": {"bar": "missed, with an error in a change of 11%, against a bar of 3.5% and 22% for predicting no change", "least_change_taken_as_resolved": "13%"}, "mean bond length": {"bar": "missed, with an error in a change of 2.7% among films, against a bar of 2% and 22% for predicting no change", "least_change_taken_as_resolved": "4%"}, "mean coordination number": {"bar": "missed, with an error in a change of 13% (15% among films), against a bar of 10% and 69% for predicting no change", "least_change_taken_as_resolved": "17%"}}, "failed": {"Tauc gap, between like materials": "an error in a change of 29%, against a bar of 9% and 24% for predicting no change"}}, "remarks": ["Tauc's line is fitted to the cells' mean r²SCAN spectrum of independent electrons, raised by that much, where α is 100,000 to 400,000 cm⁻¹."], "density_g_per_cm3": {"mean": 3.105, "standard_error": 0.044, "cells": 6}, "youngs_modulus_gpa": {"mean": 53.143, "standard_error": 2.835, "cells": 6}, "refractive_index": {"mean": 3.203, "standard_error": 0.084, "cells": 4}, "static_dielectric_constant": {"mean": 12.458, "standard_error": 1.125, "cells": 3}, "tauc_gap_ev": {"mean": 1.113, "standard_error": 0.147, "cells": 4}, "mean_coordination": {"mean": 3.277, "standard_error": 0.012, "cells": 6}, "mean_bond_length_angstrom": {"mean": 2.321, "standard_error": 0.003, "cells": 6}, "formation_energy_ev_per_atom": {"mean": -0.162, "standard_error": 0.005, "cells": 6}, "reuss_lower_bound_on_youngs_modulus_gpa": 50.946, "neighbours": {"Ge": {"Ge": {"number": 1.948, "median_distance_angstrom": 2.485}, "S": {"number": 0.562, "median_distance_angstrom": 2.322}, "Si": {"number": 1.297, "median_distance_angstrom": 2.412}}, "S": {"Ge": {"number": 0.514, "median_distance_angstrom": 2.322}, "Si": {"number": 1.576, "median_distance_angstrom": 2.149}}, "Si": {"Ge": {"number": 1.258, "median_distance_angstrom": 2.412}, "S": {"number": 1.672, "median_distance_angstrom": 2.149}, "Si": {"number": 1.091, "median_distance_angstrom": 2.35}}}, "spectrum": {"note": "Near and below the gap it includes the defect states that so fast a quench leaves.", "photon_energy_ev": [0.1, 0.6, 1.1, 1.6, 2.1, 2.6, 3.1, 3.6, 4.1], "epsilon_2": [0.0, 2.402, 1.935, 2.628, 4.309, 5.676, 7.704, 9.423, 10.747]}, "notes_on_the_results": {"remarks": ["Cell 1 gave no response to a field. Its ε∞ was very uneven or far too large, as a level in the gap can make it, and is left out.", "HSE06's highest filled and lowest empty levels at Γ, which may be a defect's, lie 0.65, 0.79, 0.77, 1.07 eV apart in the cells. It puts the six levels on each side of the gap 0.38 eV further apart, on average, than r²SCAN does.", "The cells' own indices are 3.130, 3.106, 3.119, 3.444, and those cells' mean density is 3.122 g/cm³."]}, "run_times": ["melt and quench on a learned NEP in LAMMPS, and an anneal on PET-MAD-S 1.6, 6 runs (100 atoms): 815 to 875 s each on 4 vCPUs (Intel Xeon).", "r²SCAN+rVV10 relaxation in VASP, 6 runs (100 atoms): 230 to 757 s each on 16 vCPUs (AMD EPYC, Intel Xeon).", "r²SCAN response to a field in VASP, 4 runs (100 atoms): 865 to 2,689 s each on 16 vCPUs (AMD EPYC, Intel Xeon).", "r²SCAN+rVV10 force constants in VASP, 4 runs (100 atoms): 304 to 633 s each on 16 vCPUs (AMD EPYC, Intel Xeon).", "r²SCAN+rVV10 elastic constants in VASP, 6 runs (100 atoms): 510 to 1,136 s each on 16 vCPUs (AMD EPYC, Intel Xeon).", "HSE06 levels in VASP, 4 runs (100 atoms): 85 to 141 s each on 16 vCPUs (AMD EPYC, Intel Xeon).", "r²SCAN optical spectrum in VASP, 4 runs (100 atoms): 322 to 593 s each on 16 vCPUs (AMD EPYC, Intel Xeon)."]}